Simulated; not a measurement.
{"formula": "SnSbF5", "space_group": "Cc", "property": "Mössbauer parameters", "of": {"nucleus": "121Sb"}, "method": {"name": "r²SCAN", "program": "dft", "known_error": "In our tests its isomer shifts missed 16 measured ones by 0.5 mm/s on average, and its quadrupole couplings missed 83 measured ones of various elements, three of them Sb's, by 10% in the median."}, "notes": ["The parameters are for atoms at rest. Velocities are for the γ ray of 37.13 keV. The coupling is eQVzz, for the ground level's tabulated quadrupole moment Q of −543 mb (Stone, IAEA, INDC(NDS)-0833, 2021).", "The isomer shift is against InSb, from the density at the nucleus by a straight line that is fitted to the measured shifts of 16 sites. In our tests that line put InSb itself at +0.47 mm/s, and not at zero. How well it ranks similar crystals hasn't been tested.", "Spin–orbit coupling is left out, which can move the gradients at and beside Sn and Sb. In our tests it moved some heavy elements' by next to nothing, and Bi's in Bi₂Se₃ by over half.", "The remaining notes are on the crystal's structure and ground state.", "The gap of a halide in r²SCAN is typically 25 to 35% too narrow, by our tests."], "caution": "The crystal's structure or ground state is in some doubt; see the notes after the results.", "values": {"sites": {"Sb": {"isomer_shift_mm_per_s": -6.92, "quadrupole_coupling_mm_per_s": 16.89, "Vzz_1e21_V_per_m2": -38.5, "asymmetry": 0.26, "Vzz_axis": "towards a neighbouring F"}}}, "structure": {"cell": {"a": 7.699, "b": 6.917, "c": 9.104, "beta": 101.02}, "sites": [["Sn", "4a", 0, 0.0091, 0], ["Sb", "4a", -0.0103, 0.5242, 0.7882], ["F", "4a", 0.0809, 0.2272, 0.8633], ["F", "4a", -0.0393, 0.2125, 0.1642], ["F", "4a", 0.1152, 0.4486, 0.6352], ["F", "4a", 0.2395, 0.6439, 0.8765], ["F", "4a", 0.2755, 0.0657, 0.1148]], "relaxed_in": "r²SCAN", "starting_structure": "a calculated one from the Alexandria database"}, "ground_state": {"method": "r²SCAN", "program": "dft", "energy_above_hull_meV_per_atom": 33, "magnetic_order": "none"}, "notes_on_the_results": {"notes": ["By Löwdin's projections, Sb's valence shell holds 1.78 s and 1.51 p electrons, of which the p orbital along the axis of Vzz holds 0.64 electrons, and the two across it 0.43 each on average. These counts move charge from anions to cations, so they compare only between sites with like neighbours, and to about 0.03 electron. In our tests such counts followed large changes of a gradient, but not always those of about 10%. In a few test crystals an s electron was worth about −19 mm/s of shift, and a p electron +1.", "The remaining notes are on the crystal's structure and ground state.", "The crystal's relaxation moved far from the starting structure.", "The crystal lies 33 meV per atom above another structure of this formula, one built by analogy with a form of BaSbF₅, in space group Pbcm."]}, "run_times": {"this_property": ["r²SCAN single point with electric field gradients (14 atoms, 147 k-points): 23 s on 4 vCPUs (AMD EPYC).", "r²SCAN single point (14 atoms, 147 k-points): 36 s on 4 vCPUs (AMD EPYC).", "Together these used 3.9 vCPU-minutes."]}}